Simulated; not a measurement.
{"material": "NbAl₃ on ZnO(10-10)", "family": "contacts to zinc oxide and gallium oxide", "design": {"semiconductor": "ZnO", "face": "(10-10)", "contact": "NbAl3"}, "name": "NbAl₃ on ZnO(10-10)", "semiconductor": "ZnO", "semiconductor_face": "(10-10)", "contact": "NbAl3", "contact_structure": "D0₂₂", "contact_space_group": "I4/mmm", "spin": "none, so any magnetic order is left out", "terminating_element": null, "segregated_element": null, "method": "Periodic cells of alternating semiconductor and contact, each with two interfaces and its own orientation of the contact, which takes the strain. The learned potential PET-MAD chose each cell's endings and arrangement. Our DFT code then relaxed all but the semiconductor's middle in r²SCAN (PAW, 480 eV). A barrier joins r²SCAN's Fermi level to the bulk's HSE06 band edges through the electrostatic potential in that middle, with spin–orbit coupling in the valence edge. It and the interface energy are means of the cell's two interfaces. The interface energy is against the bulk semiconductor and the strained contact, whose strain energy is the learned potential's, at the chemical potentials given, which are in the middle of any range that is left free, and against the pure element for any added atoms. That with no reservoir has each cell at the potentials that favour it least, of those that the two crystals allow. A relaxation has settled once its forces are under 0.12 eV/Å and the next step promises under 0.03 eV, or once they are under 0.35 eV/Å and two steps have gained under 0.03 eV.", "check_against_measurements": {"summary": "This method failed its comparison with measurements on such contacts. Against published electron barriers of 28 contacts on ZnO and β-Ga₂O₃, it was 0.57 eV off (root mean square), and 0.28 eV too low on average. The difference between two contacts was 0.75 eV off, which is worse than the 0.25 eV of predicting none, as it makes barriers vary with the metal far more than measured ones do. Compounds and interface energies are unchecked. That comparison came before the search was made to favour stoichiometric faces, and a rerun of most of its cases was still worse than predicting none. The calculated gaps of ZnO and β-Ga₂O₃ are only 2.50 and 4.19 eV, against a measured 3.35 (as quoted in Allen's thesis, University of Canterbury, 2008) and 4.88 (as quoted by Mock et al., Physical Review B 96, 245205, 2017), so hole barriers are probably too low. So these values are this method's, and aren't known to be a real contact's.", "properties": {}}, "notes": ["every interface is clean and at 0 K; the search lets the outer 3 to 4 Å of each crystal mix, which for a reactive metal can take up most or all of the contact, as that may be only 11 Å thick", "the search is short and can miss the lowest arrangement, and the barriers have no image lowering or band bending", "the k-mesh is shifted to leave out the zone's centre, so states at a band's very edge aren't sampled; a negative barrier means that the Fermi level lies in the band, and its size is rough", "VASP supplied the band edges' small steps from the k-mesh to the true extrema, and the spin–orbit shift", "in choosing the cells, any more or less O than a stoichiometric face has was priced at whichever end of the semiconductor's range of chemical potentials favours it least"], "caution": "Some of these results are doubtful; see the notes after them.", "electron_barrier_eV": -0.45, "hole_barrier_eV": 2.95, "hse06_band_gap_eV": 2.5, "interface_energy_J_per_m2": -2.27, "interface_energy_with_no_reservoir_J_per_m2": -0.11, "values_are": "means over the cells", "cells_without_a_result": 0, "barrier_standard_error_eV": 0.31, "barrier_standard_error_is": "from the difference between a cell's two interfaces", "chemical_potentials_against_the_elements_eV": {"Zn": -1.64, "O": -1.64, "Nb": -0.96, "Al": -0.32}, "cells": [{"contact_face": "(112)", "contact_strains_percent": [-3.6, -4.3], "area_angstrom2": 50.8, "formula": "Al34Nb9O49Zn42", "electron_barrier_eV": -0.45, "hole_barrier_eV": 2.95, "interface_energy_J_per_m2": -2.27, "rough_electron_barriers_at_the_semiconductors_upper_and_lower_faces_from_the_field_in_its_middle_eV": [-0.76, -0.14], "k_mesh": [6, 4, 1], "largest_force_eV_per_angstrom": 0.132, "relaxation_settled": true, "thickest_mixed_layer_angstrom": 2.3, "contact_atoms": 43, "contact_atoms_over_3.6_angstrom_from_the_semiconductors": 18, "structure_from_the_learned_potential": {"lattice_angstrom": [[0.0, 5.226, 0.0], [-9.716, 0.0, 0.0], [2.126, 0.835, 34.381]], "species": ["Al", "Al", "Nb", "Al", "Al", "Nb", "Al", "Al", "Al", "O", "Nb", "Al", "Al", "O", "Al", "O", "O", "O", "Al", "Al", "Zn", "O", "Zn", "Zn", "O", "Zn", "O", "O", "Zn", "O", "Zn", "O", "O", "Zn", "Zn", "Zn", "O", "Zn", "O", "Zn", "O", "Zn", "O", "Zn", "O", "Zn", "O", "Zn", "O", "Zn", "O", "Zn", "O", "Zn", "O", "Zn", "O", "Zn", "O", "Zn", "O", "Zn", "O", "Zn", "O", "Zn", "O", "Zn", "O", "Zn", "O", "Zn", "O", "Zn", "O", "Zn", "O", "Zn", "O", "Zn", "O", "Zn", "O", "Zn", "O", "Zn", "Zn", "Zn", "O", "O", "O", "O", "Zn", "O", "O", "Zn", "Zn", "Al", "Zn", "O", "Zn", "O", "O", "O", "O", "O", "Al", "Al", "Al", "Zn", "Al", "Al", "Nb", "Al", "Al", "Nb", "Al", "Al", "Al", "Al", "Al", "Al", "Al", "Al", "Nb", "Nb", "Al", "Al", "Al", "Al", "Al", "Al", "Nb", "Nb"], "cartesian_positions_angstrom": [[-3.954, 3.229, -14.328], [-8.8, 0.511, -14.273], [-1.57, 4.534, -14.258], [-8.869, 3.186, -14.187], [-1.562, 1.915, -14.158], [-6.457, 4.345, -14.089], [-6.305, 1.736, -13.979], [-3.917, 0.567, -13.336], [-0.608, 0.668, -11.994], [-6.534, 4.47, -11.887], [-4.916, 2.959, -11.843], [-7.63, 2.748, -11.736], [-2.203, 3.308, -11.691], [-8.62, 1.107, -11.464], [-5.564, 0.489, -10.964], [-1.203, 4.586, -10.847], [-1.363, 1.914, -10.785], [-8.353, 3.549, -10.278], [-8.291, 0.075, -10.044], [-1.728, 0.534, -9.607], [-3.767, 3.346, -9.492], [-6.683, 0.493, -9.417], [-6.163, 2.66, -9.386], [-0.052, 2.696, -9.309], [-9.646, 0.647, -9.003], [-3.183, 0.135, -7.669], [-3.292, 3.289, -7.567], [-6.5, 3.175, -7.551], [-6.426, 5.164, -7.454], [-0.052, 3.237, -7.465], [-9.713, 5.18, -7.129], [-4.801, 0.613, -6.621], [-8.005, 0.598, -6.499], [-1.724, 2.633, -6.547], [-4.844, 2.603, -6.553], [-8.104, 2.572, -6.549], [-1.654, 0.661, -6.443], [-4.848, 0.014, -4.69], [-4.864, 3.248, -4.711], [-1.633, -0.013, -4.598], [-1.624, 3.244, -4.688], [-8.085, -0.019, -4.603], [-8.1, 3.232, -4.708], [-6.478, 2.62, -3.74], [-6.478, 0.64, -3.74], [-3.239, 2.62, -3.74], [-3.239, 0.64, -3.74], [0.0, 2.62, -3.74], [0.0, 0.64, -3.74], [-3.239, 0.008, -1.87], [-3.239, 3.253, -1.87], [0.0, 0.008, -1.87], [0.0, 3.253, -1.87], [-6.478, 0.008, -1.87], [-6.478, 3.253, -1.87], [-4.858, 2.62, -0.935], [-4.858, 0.64, -0.935], [-1.619, 2.62, -0.935], [-1.619, 0.64, -0.935], [-8.097, 2.62, -0.935], [-8.097, 0.64, -0.935], [-1.619, 0.008, 0.935], [-1.619, 3.253, 0.935], [-8.097, 0.008, 0.935], [-8.097, 3.253, 0.935], [-4.858, 0.008, 0.935], [-4.858, 3.253, 0.935], [-3.239, 2.62, 1.87], [-3.239, 0.64, 1.87], [0.0, 2.62, 1.87], [0.0, 0.64, 1.87], [-6.478, 2.62, 1.87], [-6.478, 0.64, 1.87], [0.0, 0.008, 3.74], [0.0, 3.253, 3.74], [-6.478, 0.008, 3.74], [-6.478, 3.253, 3.74], [-3.239, 0.008, 3.74], [-3.239, 3.253, 3.74], [-1.613, 2.625, 4.675], [-1.621, 0.644, 4.678], [-8.104, 2.606, 4.64], [-8.096, 0.628, 4.697], [-4.856, 2.617, 4.608], [-4.86, 0.649, 4.663], [-1.605, 5.16, 6.464], [-4.896, 5.218, 6.47], [-8.106, 5.153, 6.506], [-4.872, 3.248, 6.519], [-8.128, 3.178, 6.599], [-1.552, 3.175, 6.659], [-3.245, 0.647, 7.384], [-6.468, 2.569, 7.324], [-6.504, 0.625, 7.446], [-0.003, 0.467, 7.472], [-3.254, 2.663, 7.465], [-9.668, 2.422, 7.578], [-3.305, 0.156, 9.096], [-0.251, 4.743, 9.16], [-3.608, 3.657, 9.173], [-6.332, 0.253, 9.332], [-9.186, 2.922, 9.628], [-4.661, 1.138, 9.729], [-1.742, 0.594, 9.772], [-6.272, 3.526, 9.882], [-8.271, 0.217, 10.128], [-4.644, 2.83, 10.41], [-7.804, 3.785, 10.799], [-9.079, 1.615, 10.946], [-2.302, 1.757, 11.217], [-3.588, 0.074, 13.05], [-8.379, 0.072, 13.174], [-3.52, 2.699, 13.245], [-1.113, 3.998, 13.182], [-5.957, 3.986, 13.195], [-8.349, 2.7, 13.276], [-5.957, 1.411, 13.232], [-1.056, 1.411, 13.363], [-6.969, 2.702, 15.576], [-2.152, 2.713, 15.56], [-4.587, 4.024, 15.53], [-9.448, 4.02, 15.54], [-4.564, 1.393, 15.584], [-9.42, 1.404, 15.592], [-2.159, 0.1, 15.531], [-7.01, 0.09, 15.555], [-5.614, 0.073, 17.868], [-0.777, 0.117, 17.846], [-3.155, 1.378, 18.054], [-8.066, 1.41, 17.875], [-3.224, 3.979, 17.865], [-8.068, 4.02, 17.864], [-0.77, 2.729, 17.858], [-5.619, 2.691, 17.938]]}, "structure_relaxed_in_r2scan": {"lattice_angstrom": [[0.0, 5.226, 0.0], [-9.716, 0.0, 0.0], [1.687, 0.431, 34.455]], "species": ["Al", "Al", "Nb", "Al", "Al", "Nb", "Al", "Al", "Al", "O", "Nb", "Al", "Al", "O", "Al", "O", "O", "O", "Al", "Al", "Zn", "O", "Zn", "Zn", "O", "Zn", "O", "O", "Zn", "O", "Zn", "O", "O", "Zn", "Zn", "Zn", "O", "Zn", "O", "Zn", "O", "Zn", "O", "Zn", "O", "Zn", "O", "Zn", "O", "Zn", "O", "Zn", "O", "Zn", "O", "Zn", "O", "Zn", "O", "Zn", "O", "Zn", "O", "Zn", "O", "Zn", "O", "Zn", "O", "Zn", "O", "Zn", "O", "Zn", "O", "Zn", "O", "Zn", "O", "Zn", "O", "Zn", "O", "Zn", "O", "Zn", "Zn", "Zn", "O", "O", "O", "O", "Zn", "O", "O", "Zn", "Zn", "Al", "Zn", "O", "Zn", "O", "O", "O", "O", "O", "Al", "Al", "Al", "Zn", "Al", "Al", "Nb", "Al", "Al", "Nb", "Al", "Al", "Al", "Al", "Al", "Al", "Al", "Al", "Nb", "Nb", "Al", "Al", "Al", "Al", "Al", "Al", "Nb", "Nb"], "cartesian_positions_angstrom": [[-3.62, 3.579, -14.203], [-8.499, 0.89, -14.259], [-1.261, 4.881, -14.396], [-8.555, 3.541, -14.201], [-1.176, 2.269, -14.189], [-6.136, 4.763, -14.086], [-6.118, 2.147, -14.089], [-3.606, 0.97, -13.83], [-0.591, 0.642, -12.052], [-6.176, 4.725, -11.968], [-4.93, 3.094, -11.828], [-7.66, 2.518, -11.815], [-2.158, 3.301, -11.778], [-8.611, 0.998, -11.454], [-5.454, 0.632, -10.778], [-1.231, 4.586, -10.89], [-1.332, 1.919, -10.816], [-8.272, 3.503, -10.346], [-8.275, 0.024, -10.031], [-1.715, 0.533, -9.643], [-3.747, 3.341, -9.489], [-6.704, 0.504, -9.387], [-6.201, 2.89, -9.431], [-0.026, 2.682, -9.369], [-9.637, 0.619, -9.016], [-3.152, 0.132, -7.671], [-3.287, 3.301, -7.544], [-6.522, 3.226, -7.533], [-6.422, 5.217, -7.449], [-0.046, 3.227, -7.516], [-9.717, 5.174, -7.152], [-4.787, 0.637, -6.622], [-8.019, 0.614, -6.486], [-1.718, 2.627, -6.569], [-4.857, 2.63, -6.576], [-8.113, 2.584, -6.56], [-1.632, 0.664, -6.427], [-4.842, 0.019, -4.711], [-4.866, 3.253, -4.706], [-1.634, -0.017, -4.605], [-1.622, 3.24, -4.692], [-8.086, -0.016, -4.61], [-8.104, 3.235, -4.703], [-6.478, 2.62, -3.74], [-6.478, 0.64, -3.74], [-3.239, 2.62, -3.74], [-3.239, 0.64, -3.74], [0.0, 2.62, -3.74], [0.0, 0.64, -3.74], [-3.239, 0.008, -1.87], [-3.239, 3.253, -1.87], [0.0, 0.008, -1.87], [0.0, 3.253, -1.87], [-6.478, 0.008, -1.87], [-6.478, 3.253, -1.87], [-4.858, 2.62, -0.935], [-4.858, 0.64, -0.935], [-1.619, 2.62, -0.935], [-1.619, 0.64, -0.935], [-8.097, 2.62, -0.935], [-8.097, 0.64, -0.935], [-1.619, 0.008, 0.935], [-1.619, 3.253, 0.935], [-8.097, 0.008, 0.935], [-8.097, 3.253, 0.935], [-4.858, 0.008, 0.935], [-4.858, 3.253, 0.935], [-3.239, 2.62, 1.87], [-3.239, 0.64, 1.87], [0.0, 2.62, 1.87], [0.0, 0.64, 1.87], [-6.478, 2.62, 1.87], [-6.478, 0.64, 1.87], [0.0, 0.008, 3.74], [0.0, 3.253, 3.74], [-6.478, 0.008, 3.74], [-6.478, 3.253, 3.74], [-3.239, 0.008, 3.74], [-3.239, 3.253, 3.74], [-1.614, 2.631, 4.702], [-1.624, 0.648, 4.678], [-8.104, 2.611, 4.653], [-8.096, 0.633, 4.685], [-4.853, 2.624, 4.634], [-4.856, 0.65, 4.674], [-1.619, 5.177, 6.476], [-4.851, 5.235, 6.495], [-8.1, 5.167, 6.504], [-4.847, 3.26, 6.544], [-8.112, 3.192, 6.601], [-1.563, 3.19, 6.679], [-3.222, 0.648, 7.485], [-6.454, 2.582, 7.335], [-6.489, 0.639, 7.445], [-0.007, 0.482, 7.469], [-3.249, 2.674, 7.535], [-9.657, 2.43, 7.566], [-3.277, 0.16, 9.202], [-0.27, 4.738, 9.13], [-3.6, 3.654, 9.268], [-6.314, 0.217, 9.306], [-9.195, 2.899, 9.618], [-4.667, 1.122, 9.801], [-1.705, 0.624, 9.898], [-6.287, 3.529, 9.92], [-8.281, 0.186, 10.094], [-4.681, 2.817, 10.486], [-7.86, 3.759, 10.781], [-9.078, 1.578, 10.906], [-2.282, 1.953, 11.239], [-3.686, 0.058, 13.063], [-8.529, 0.033, 13.2], [-3.627, 2.677, 13.29], [-1.243, 3.937, 13.216], [-6.055, 3.926, 13.288], [-8.465, 2.66, 13.26], [-6.064, 1.398, 13.28], [-1.19, 1.39, 13.441], [-7.12, 2.66, 15.602], [-2.3, 2.67, 15.639], [-4.702, 3.983, 15.609], [-9.576, 3.978, 15.585], [-4.69, 1.347, 15.634], [-9.545, 1.352, 15.645], [-2.287, 0.054, 15.545], [-7.124, 0.044, 15.536], [-5.777, 0.047, 17.927], [-0.951, 0.066, 17.883], [-3.316, 1.367, 18.064], [-8.181, 1.373, 17.909], [-3.353, 3.958, 17.96], [-8.196, 3.973, 17.901], [-0.91, 2.68, 17.928], [-5.749, 2.663, 17.91]]}}], "notes_on_the_results": {"notes": ["in cell 1 one or more of the contact's atoms have at least four O neighbours, as in their oxide, which the mixed layer's thickness can miss; the barrier is that of this reacted interface", "in cell 1 the two interfaces together hold much more O than the semiconductor's formula gives, as the search could add and remove atoms; a real contact with less O to draw on could have another barrier", "at electron barriers under 0.37 eV the Fermi level is inside r²SCAN's own conduction band, whose electrons may hold the barrier up", "in its cell the two crystals have mixed, so the interface isn't abrupt: the barrier there is that of the mixed layer found, and not of the contact's own crystal and face, and the interface energy includes the heat of that reaction, as far as this thin cell and short search let it go", "the search could add or remove atoms at the chemical potentials given, as if from a reservoir, and the interface energy includes what that gained; had the two crystals been their only source, with pure elements left over, the same cells would give −0.11 J/m², or less if those elements reacted in turn"]}, "run_times": ["structure search with the learned potential PET-MAD (134 atoms): 584 s on 16 vCPUs (AMD EPYC).", "r²SCAN relaxation in our DFT code (134 atoms): 496 s on 16 vCPUs (AMD EPYC).", "r²SCAN single point in our DFT code (134 atoms): 727 s on 16 vCPUs (AMD EPYC)."]}